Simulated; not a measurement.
{"formula": "PbSn2I6", "space_group": "R-3m", "property": "orbital make-up of the electronic states", "method": {"name": "r²SCAN+rVV10, with Löwdin's projections of the states", "program": "our DFT code", "known_error": "In our tests on 61 crystals, our DFT code and VASP agreed within 0.05 eV on a centre and 1 point on a share nine times in ten, but another choice of orbitals often changes a share by 10 to 60% of itself, and typically moves a centre by 0.1 eV, or by 0.3 for an early metal's d and 0.7 for a metal's p."}, "notes": ["Our DFT code projects the states on free atoms' orbitals, made orthogonal by Löwdin's method, and our own script averages over energy, so counts and shares are approximate.", "A shell's centre is the mean energy of the middle 80% of its filled states, over all its element's atoms, and its marks are the means around their 10% and 90% points. Its count includes its share of the bonds, so a formally empty shell has one too.", "Energies are from the valence-band top, and states are counted down to −17 eV. A shell may have gaps between its marks, so its centre is a mean and needn't be a level. Weight in a distant band can pull a mark far out, and the centre too.", "The shares of the highest filled and the lowest empty state are means over any states that are degenerate with them. Those within 0.3 eV can differ, since a flatter band nearby can outweigh that state.", "The rest of the states lies in shells that aren't named, such as most elements' outer s, or in no orbital, as between the atoms.", "These states are calculated without spin–orbit coupling, which would split I 5p, Pb 6p and Sn 5p.", "The remaining notes are on the crystal's structure and ground state.", "Without spin–orbit coupling, the gap in r²SCAN+rVV10 of a halide of Tl or Pb is typically about 10% too narrow.", "With spin–orbit coupling a gap in r²SCAN+rVV10 is usually too narrow, so it needn't be nearer the real one than the gap without."], "structure": {"cell": {"a": 4.501, "c": 63.421}, "sites": [["Pb", "3a", 0, 0, 0], ["Sn", "6c", 0, 0, 0.4449], ["I", "6c", 0, 0, 0.0825], ["I", "6c", 0, 0, 0.1926], ["I", "6c", 0, 0, 0.3031]], "relaxed_in": "r²SCAN+rVV10", "starting_structure": "a calculated one, made by putting other elements into a structure from the Materials Project or the Crystallography Open Database and relaxing it with the learned potential PET-OMat"}, "values": {"filled_shells": {"Pb 6s": {"electrons_per_atom": 2.0, "centre_eV": -7.32, "lower_mark_eV": -9.0, "upper_mark_eV": -1.7}, "Pb 6p": {"electrons_per_atom": 1.6, "centre_eV": null, "lower_mark_eV": null, "upper_mark_eV": -1.9}, "Sn 5s": {"electrons_per_atom": 2.0, "centre_eV": -5.38, "lower_mark_eV": -7.5, "upper_mark_eV": -0.3}, "Sn 5p": {"electrons_per_atom": 1.7, "centre_eV": null, "lower_mark_eV": null, "upper_mark_eV": -2.0}, "I 5p": {"electrons_per_atom": 5.2, "centre_eV": -2.06, "lower_mark_eV": -3.8, "upper_mark_eV": -0.7}}, "shares_within_0.3_eV_of_the_valence_band_top_percent": {"I 5p": 74, "Sn 5s": 23, "Sn 5p": 1, "the rest": 1}, "shares_within_0.3_eV_of_the_conduction_band_bottom_percent": {"Sn 5p": 74, "I 5p": 8, "Pb 6p": 3, "the rest": 14}, "shares_of_the_highest_filled_state_percent": {"I 5p": 74, "Sn 5s": 21, "Pb 6s": 2, "the rest": 2}, "shares_of_the_lowest_empty_state_percent": {"Sn 5p": 75, "Pb 6p": 6, "I 5p": 3, "the rest": 16}}, "ground_state": {"method": "r²SCAN+rVV10", "program": "our DFT code", "energy_above_hull_meV_per_atom": 0, "magnetic_order": "none"}, "notes_on_the_results": {"notes": ["Part of Pb 6p lies far down, among the s bands, which pull its lower mark down to −11.7 eV, and can pull its centre too, which comes out at −3.67 eV, so neither is given as a value.", "Part of Sn 5p lies far down, among the s bands, which pull its lower mark down to −11.2 eV, and can pull its centre too, which comes out at −3.62 eV, so neither is given as a value."]}, "run_times": {"this_property": ["Our DFT code, r²SCAN+rVV10 single point with density of states (9 atoms, 7×7×7 k-mesh, 14×14×14 k-mesh for the density of states): 47 s on 16 vCPUs (AMD EPYC)."]}}